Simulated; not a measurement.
{"formula": "Cs8Bi2Te", "space_group": "Immm", "property": "effective masses", "method": {"name": "r²SCAN+rVV10 without spin–orbit coupling or phonons, as the bare bands' conductivity masses, averaged over each edge's carriers at 300 K", "program": "The DFT code and BoltzTraP2 26.3.1", "known_error": "Without spin–orbit coupling, masses in compounds of Tl, Pb, Bi, Po or At can be far off, and in our tests on two lead chalcogenides were about four times the measured ones or more."}, "notes": ["A carrier's mass is the harmonic mean over directions.", "The distance to the next band is the least at one k-point, among the states within 0.1 eV of the edge.", "Spin–orbit coupling on its heavy atoms can change the masses markedly.", "Coordinates of k are in the reciprocal axes of the conventional cell.", "The remaining notes are on the crystal's structure and ground state.", "The ground state's two gaps alone don't show whether spin–orbit coupling has inverted the bands.", "Without spin–orbit coupling, the gap in r²SCAN+rVV10 of a compound of Pb, Bi or Po can be far wider than the real one, as it is in PbTe and Bi₂Te₃.", "With spin–orbit coupling a gap in r²SCAN+rVV10 is usually too narrow, unless the bands are inverted, so it needn't be nearer the real one than the gap without."], "caution": "Some of these results are doubtful; see the notes after them.", "structure": {"cell": {"a": 6.407, "b": 9.148, "c": 19.274}, "sites": [["Cs", "4g", 0, 0.2711, 0], ["Cs", "4i", 0, 0, 0.1797], ["Cs", "8l", 0, 0.2353, 0.3493], ["Bi", "4j", 0.5, 0, 0.319], ["Te", "2b", 0, 0.5, 0.5]], "relaxed_in": "r²SCAN+rVV10", "starting_structure": "a calculated one from the Alexandria database"}, "values": {"electron_mass_mₑ": 0.26, "electron_masses_by_direction_mₑ": {"along c": 0.25, "along a": 0.26, "along b": 0.27}, "electron_density_of_states_mass_mₑ": 0.25, "effective_density_of_conduction_states_at_300_K_per_cm3": 3.1e+18, "conduction_bottom_at": "Γ", "distance_to_the_next_conduction_band_eV": 0.77, "hole_mass_mₑ": 1.5, "hole_masses_by_direction_mₑ": {"along b": 1.0, "along a": 1.3, "along c": 3.5}, "hole_density_of_states_mass_mₑ": 2.1, "effective_density_of_valence_states_at_300_K_per_cm3": 7.9e+19, "valence_top_at": "near k = (0.39, 0, 1)", "distance_to_the_next_valence_band_eV": 0.01}, "ground_state": {"method": "r²SCAN+rVV10", "program": "dft", "energy_above_hull_meV_per_atom": 5, "magnetic_order": "none"}, "notes_on_the_results": {"notes": ["Spin–orbit coupling may invert these bands, which would make these masses false."]}, "run_times": {"this_property": ["r²SCAN+rVV10 single point with band energies, 6 runs (11 atoms, 48 k-points): from 7 s (bands at 26 k-points) to 86 s (bands at 320 k-points) on 16 vCPUs, summing to 3.0 min.", "r²SCAN+rVV10 single point with band energies (11 atoms, 48 k-points, bands at 1 k-point): 10 s on 4 vCPUs (AMD EPYC).", "BoltzTraP2, band interpolation and Boltzmann transport (11 atoms, 6 bands, 407 irreducible k-points): 11 s on 4 vCPUs (AMD EPYC).", "Together these used 49 vCPU-minutes."]}}